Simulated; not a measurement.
{"property": "binding of a point defect to a dislocation", "host": "SiC", "host_structure": "4H", "dislocation": "basal 90° Shockley partial", "burgers_vector": "1/3⟨1-100⟩, 1.78 Å long", "line": "⟨11-20⟩", "glide_plane": "(0001)", "core": "C core", "form": "glide set, with the double-period reconstruction", "defect": "Mg in place of Si", "series": ["Substitutes for Si, and its vacancy, at the basal 90° Shockley partial (C core; double period) in 4H-SiC, by defect", "Mg in place of Si at the dislocations of 4H-SiC, by dislocation"], "definition": "The defect's energy in the perfect crystal less that at its best place found at the core, each over the same cell without it, so that a positive value means attraction. The defect is defined by the atoms added and removed, and may take any shape. The main value has the Fermi level at the middle of each method's own gap, and on each side the charge that HSE06 makes stable there, among those found. The cores' own bands keep their filling.", "cell": "A periodic cell of 896 atoms, 12.3 Å long along the line, has two straight dislocations of opposite sign, joined by a ribbon of single Shockley stacking fault. Each lies 19 Å from the nearest other, and the cell was strained to cancel its mean stress, except along the line. The two cores are chemically unlike. One dislocation takes the defect.", "method": "Plane-wave PAW DFT in our DFT code, at 0 K, with no vibrations or spin–orbit coupling. Every run has a cutoff of 330 eV (the middle of its fade, and below the program's default for many elements) and Gaussian smearing of 0.01 eV. r²SCAN relaxed the structures, at its own lattice. The values in HSE06 and a dielectric-dependent r²SCAN hybrid (15.1% exact exchange, which is 1/ε∞ in r²SCAN) are single points on those. Each supercell's energy follows our DFT code's search for lower electronic states, magnetic ones included. The reference is a perfect supercell of 896 atoms with the same length along the line. Forces are under 0.02 eV/Å, at the k-point (¼, ¼, ¼). Charged cells have Kumagai and Oba's correction, with r²SCAN's static permittivity (a mean of 10.0), and the two cells are aligned by the potential at the atoms farthest from the cores. A charge counts only where our own test finds its carriers bound to the defect, and not spread through the cell or along a core. A carrier that only a hybrid's own relaxation would trap is missed.", "search": "At the core the learned potential PET-MAD made 64 relaxations, from unlike sites and from random leaps. At each charge of the main search another learned potential relaxed 44 starts. DFT relaxed 18 structures: the lowest of those and some sites picked for their strain or bonding, and at other charges its own lowest and some with a bond opened. The perfect crystal was searched likewise, with 12 in DFT.", "known_errors": "This kind of calculation missed its small check against measurements. In Si, r²SCAN binds neutral O 44% and neutral B 90% more strongly than measured, and neutral Au 53% more weakly, though measurements average over sites. A weaker check of sites, mostly against images of nitride alloys, passed with 9 of 10: in eight cases in GaN, AlN and diamond (four from one experiment) r²SCAN puts the solute on the observed side of the core, as its size alone would, and in GaN it picks the dislocation that gathers more Al, but not the one that gathers more Mg. Binding energies in other hosts, and the charge levels, are unchecked. In 15 repeats, a cell with 1.8 times the atoms changed r²SCAN's binding by 0.025 eV (3%) on average, and by up to 0.08 eV (20%) for a charged dopant in GaAs. In 5, a longer line changed it by 0.016 eV (1%) on average. In 29 random cases, two searches from different seeds, one twice as wide and neither with exchanges of atoms, gave main values within 0.05 eV in 25. For a vacancy and an interstitial in SiC they differed by 0.6 and 0.7 eV (19 and 66%). In 6 cases the energy at some charge differed by over 0.1 eV, so the other charges and the levels are less sure. On 67 bindings in 14 semiconductors, r²SCAN in VASP differed by 0.024 eV (2%) on average, and at most by 0.18 eV (43%), for Cu in InP. That leaves out five in which VASP ended in another spin state, and those in which it gave no value. In 58 tests of r²SCAN, PBEsol and RPBE on small cells, these settings gave forces within 0.5% of those at 600 eV with the default cores.", "charge": {"at_the_core": -1, "in_the_perfect_crystal": -2}, "binding_energy_eV": {"r²SCAN": 0.92, "HSE06": 1.03, "dielectric-dependent r²SCAN hybrid": 0.99}, "agreement": "All find attraction. They span 0.11 eV, or 11% of their mean size.", "by_charge": {"+2": {"r²SCAN at the core": "leaves holes in a band", "r²SCAN in the perfect crystal": "leaves holes in a band"}, "+1": {"r²SCAN at the core": "leaves holes in a band", "r²SCAN in the perfect crystal": "4 C at 2.11–2.14 Å, 3.0 μB"}, "0": {"r²SCAN at the core": "4 C at 2.10–2.34 Å, 0.0 μB", "r²SCAN in the perfect crystal": "4 C at 2.06–2.14 Å, 2.0 μB", "binding_eV": {"r²SCAN": 1.82, "HSE06": 2.02}}, "−1": {"r²SCAN at the core": "4 C at 2.12–2.22 Å, 1.0 μB", "r²SCAN in the perfect crystal": "4 C at 2.07–2.16 Å, 1.0 μB", "binding_eV": {"r²SCAN": 1.34, "HSE06": 1.45}}, "−2": {"r²SCAN at the core": "4 C at 2.11–2.17 Å, 0.0 μB", "r²SCAN in the perfect crystal": "4 C at 2.08–2.10 Å, 0.0 μB", "binding_eV": {"r²SCAN": 0.99, "HSE06": 0.98}}}, "charge_levels": {"about": "Transitions between the charges that count, in eV above the perfect crystal's valence edge, so with no shallow, hydrogen-like ones. HSE06 has only the charges that r²SCAN makes stable in or near its gap, at the core or in the crystal. The core's are given only within the window in which the clean core stays neutral, as judged by the clean array's bands and by opening a bond to trap two carriers.", "r²SCAN": {"crystal's_gap": 2.61, "in_the_perfect_crystal": {"+1/0": 0.06, "0/−1": 0.43, "−1/−2": 0.89}, "window": [0.48, 2.4], "at_the_core": {"0/−1": 0.91, "−1/−2": 1.24}, "binding_eV_with_the_Fermi_level_at_the_window's_ends": [1.76, 0.99]}, "HSE06": {"crystal's_gap": 3.14, "in_the_perfect_crystal": {"+1/0": 0.32, "0/−1": 0.68, "−1/−2": 1.15}, "window": [0.49, 2.91], "at_the_core": {"0/−1": 1.24, "−1/−2": 1.63}, "binding_eV_with_the_Fermi_level_at_the_window's_ends": [2.02, 0.98]}}, "by_place": {"about": "r²SCAN's binding at each unlike place that it relaxed, with the charge 0 there and in the perfect crystal. It leaves out 5 where the defect didn't hold that charge or the other dislocation changed, which may be lower. The crystal has hexagonal and cubic sites, and the reference is the lower, so a place of the other sort includes their difference.", "columns": ["x from the core's middle (Å)", "y", "the clean site's volume (% over the crystal's)", "nearest atoms", "binding (eV)"], "rows": [[0.4, 0.7, 5.9, "4 C at 2.10–2.34 Å, with 0 μB, for 2 in the crystal", 1.82], [3.0, 0.6, 7.4, "4 C at 2.10–2.23 Å", 1.07], [2.5, -1.9, -5.8, "4 C at 2.03–2.19 Å, with 0 μB, for 2 in the crystal", 0.11]]}, "structures_in_r²SCAN": {"about": "Of the main states. Atoms are given in Å from the guest, with z along the line, and at the core y normal to (0001). The crystal's nearest neighbours are 1.89 Å apart. A Löwdin charge depends on its basis, and suits only a comparison of the two places.", "clean_core": {"period_ang": 6.16, "in_6.16_ang_of_line": {"rings_of_3_4_5_or_7_atoms": {"5": 4, "7": 8}, "atoms_without_their_four_usual_neighbours": {"C bonded to 1 C and 3 Si": 4}}, "shortest_and_longest_bonds_ang": {"Si–C": [1.82, 2.0], "C–C": [1.68, 1.69]}, "least_and_greatest_bond_angle_deg": [92, 136]}, "at_the_core": {"ang_from_the_core's_middle": 0.8, "side": "away from the extra half-plane (stretched)", "clean_site's_Voronoi_volume_percent_over_the_crystal's": 5.9, "clean_site's_neighbours": {"C": 4}, "electron's_potential_energy_at_the_clean_site_over_the_far_atoms'_eV": -0.14, "nearest_atoms": "4 C at 2.12–2.22 Å", "ang_off_its_site": 0.23, "host_atoms_that_moved_over_0.3_bonds": 0, "Lowdin_charge_e": 1.56, "moment_added_to_the_cell_muB": 1.0, "guest's_Hirshfeld_moment_muB": 0.05, "charge_correction_eV": 0.07, "atoms": ["Mg 0.00 0.00 0.00", "C -0.40 2.03 0.46", "C -1.13 -0.82 1.63", "C 1.94 -0.76 0.57", "C 0.29 -0.94 -1.98", "C -2.48 -0.76 0.77", "Si 2.68 -0.05 -0.93", "Si -0.25 -2.62 -1.28", "Si 1.41 2.51 0.52", "Si -1.34 2.52 -1.04", "Si -0.91 -0.04 -2.93", "C 1.82 -0.80 -2.40", "C 2.37 1.86 -1.01", "Si -0.45 -2.60 1.89", "C -0.49 1.85 -2.64", "Si 2.52 -0.05 2.13", "Si 2.14 -2.57 0.51"]}, "in_the_perfect_crystal": {"nearest_atoms": "4 C at 2.08–2.10 Å", "ang_off_its_site": 0.03, "host_atoms_that_moved_over_0.3_bonds": 0, "Lowdin_charge_e": 1.58, "moment_added_to_the_cell_muB": 0.0, "charge_correction_eV": 0.28, "atoms": ["Mg 0.00 0.00 0.00", "C 0.99 -0.67 -1.70", "C 0.99 -0.67 1.70", "C -1.98 -0.67 0.00", "C 0.00 2.10 0.00", "Si -1.80 -2.47 0.00", "Si 0.90 -2.47 -1.56", "Si 0.90 -2.47 1.56", "Si 0.03 0.01 -3.07", "Si 0.03 0.01 3.07", "Si -2.68 0.01 -1.52", "Si -2.68 0.01 1.52", "Si 2.66 0.01 -1.56", "Si 2.66 0.01 1.56", "Si -0.88 2.56 -1.52", "Si -0.88 2.56 1.52", "Si 1.76 2.56 0.00", "C 0.00 -3.11 0.00"]}}, "run_times": ["r²SCAN relaxation of the host alone in the dipole's cell, with a search for lower electronic states, in our DFT code (896 atoms): 516 s on 32 vCPUs (AMD EPYC).", "a search of a defect's sites and shapes, with the learned potential PET-MAD, 2 runs (896 atoms): 252 to 397 s each on 16 vCPUs (AMD EPYC, Intel Xeon).", "r²SCAN relaxation of the defect in the dipole's cell, with a search for lower electronic states, in our DFT code, 18 runs (896 atoms): 34 to 325 s each on one H100.", "relaxations with a learned potential, and not DFT, 10 runs (896 atoms): 7 to 15 s each on one shared H100.", "HSE06 single point of the defect in the dipole's cell, with a search for lower electronic states, in our DFT code, 3 runs (896 atoms): 69 to 70 s each on one H100.", "HSE06 single point of the host alone in the dipole's cell, with a search for lower electronic states, in our DFT code (896 atoms): 58 s on one H200.", "r²SCAN relaxation of carriers that the clean core traps, in the dipole's cell, with a search for lower electronic states, in our DFT code, 2 runs (896 atoms): 707 to 1,144 s each on 32 vCPUs (AMD EPYC).", "HSE06 single point of carriers that the clean core traps, in the dipole's cell, with a search for lower electronic states, in our DFT code (896 atoms): 91 s on one H200.", "dielectric-dependent r²SCAN hybrid single point of the defect in the dipole's cell, with a search for lower electronic states, in our DFT code (896 atoms): 91 s on one H100.", "dielectric-dependent r²SCAN hybrid single point of the host alone in the dipole's cell, with a search for lower electronic states, in our DFT code (896 atoms): 86 s on one H100.", "r²SCAN relaxation of the host alone in the perfect supercell, with a search for lower electronic states, in our DFT code (896 atoms): 455 s on 32 vCPUs (AMD EPYC).", "r²SCAN relaxation of the defect in the perfect supercell, with a search for lower electronic states, in our DFT code, 12 runs (896 atoms): 34 to 203 s each on one H100.", "HSE06 single point of the defect in the perfect supercell, with a search for lower electronic states, in our DFT code, 4 runs (896 atoms): 72 to 100 s each on one H100.", "HSE06 single point of the host alone in the perfect supercell, with a search for lower electronic states, in our DFT code (896 atoms): 61 s on one H200.", "dielectric-dependent r²SCAN hybrid single point of the defect in the perfect supercell, with a search for lower electronic states, in our DFT code (896 atoms): 91 s on one H100.", "dielectric-dependent r²SCAN hybrid single point of the host alone in the perfect supercell, with a search for lower electronic states, in our DFT code (896 atoms): 88 s on one H100."]}